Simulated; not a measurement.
{"material": "amorphous SiO₂/largely crystalline HfO₂ with an oxide layer of 50% Dy and 50% Ti", "family": "dipole layers between amorphous silica and largely crystalline hafnia", "design": {"dopant": "Dy", "codopant": "Ti", "share": 50}, "added_cations_1e14_per_cm2": {"Dy": 3.63, "Ti": 3.63}, "method": "Learned potentials made this structure. NEP89 quenched the two films, and PET-MAD relaxed them, and then, with every mass set to 25 u, melted the middle of the stack at 5000 K, held it at 3200 K for 4.5 ps, cooled it to 1400 K in 9 ps and then to 100 K, and relaxed it. r²SCAN in our DFT code at 500 eV (PAW, Γ point, dipole correction) then relaxed it for up to 12 steps, towards 0.12 eV/Å. Atoms tagged 0 stayed where the potentials put them, and those tagged 2 moved as one body. The undoped stacks' and crystalline oxides' values were calculated beforehand in our DFT code, with the same PAW files. A threshold shift is the vacuum step of a blank, which is the same stack with a layer of HfO₂, less this stack's. The learned potential is poor for open 4f shells, so it melted Y in place of Dy, and only the DFT relaxation tells the two apart. There Dy is trivalent, with its 4f electrons held in the core, so their levels are left out of the gap.", "check_against_measurements": "This method missed its check: for six elements, differences between mean shifts were 0.32 V off, where 0.25 was allowed and predicting no change gives 0.44. That supports a large change's direction, and not its size. The other quantities are unchecked. Measured with Dy alone, in other stacks: about −0.25 V from a 1 nm cap, of which an unknown share reached the interface (Van Elshocht et al., Journal of Vacuum Science and Technology B 27, 209, 2009). Measured with Ti alone, in other stacks: about +0.25 V for 1 nm of its oxide (Maeng et al., Applied Physics Letters 96, 082905, 2010).", "limits": "There is no silicon channel, gate metal or fixed charge, and the layer was put at the interface by hand. The potentials have no explicit long-range electrostatics. PET-MAD's energies favour large dipoles more than r²SCAN's do, so it probably exaggerates differences between layers. The slab's free faces can set its gap. The melt's height is fixed by an assumed volume for each oxide, which the added thickness mostly repeats.", "note": "This is one small glass. Its step scatters from glass to glass by 0.6 to 1.2 V, depending on the layer, so only the mean of many is a prediction. A state's shares are as our DFT code divides it among the atoms, and another division would give other shares.", "caution": "Some of these results are doubtful; see the notes after them.", "zero_of_the_shifts": "The blank only adds HfO₂ to HfO₂, which should shift nothing, yet its vacuum step lies 0.26 ± 0.05 V from that of the stack with no layer, for an unknown cause. So the zero of these shifts is unsure by about that much, and those from the blank were mostly more negative than the measured ones. This layer's mean shift is negative from the blank and positive from the stack with no layer, so the calculation doesn't show which way it moves a threshold.", "threshold_shift_of_all_cells_V": {"mean": -0.219, "standard_error": 0.068, "cells": 127, "mean_from_the_stack_with_no_layer": 0.053}, "r2SCAN": {"vacuum_step_hafnia_less_silica_eV": -1.607, "slab_gap_eV": 3.219, "highest_filled_state_shares": {"O": 0.95, "Si": 0.02, "Hf": 0.01, "Ti": 0.01, "Dy": 0.01}, "lowest_empty_state_shares": {"O": 0.2, "Si": 0.01, "Hf": 0.03, "Ti": 0.75, "Dy": 0.01}, "threshold_shift_V": -0.033, "largest_force_left_eV_per_angstrom": 0.064, "dopants": {"Dy": {"effective_coordination_number": 5.14, "oxygen_bond_angstrom": 2.255, "share_of_its_oxygens_on_Si": 0.29, "share_of_its_oxygens_on_Hf": 0.65}, "Ti": {"effective_coordination_number": 4.03, "oxygen_bond_angstrom": 1.847, "share_of_its_oxygens_on_Si": 0.43, "share_of_its_oxygens_on_Hf": 0.43}}, "Si_O_Si_bridges": 42, "oxygens_on_one_Si": 12, "O_O_bonds": 0}, "HSE06_on_that_structure": {"vacuum_step_hafnia_less_silica_eV": -1.717, "slab_gap_eV": 4.52}, "structure_from_the_learned_potentials": {"cell_angstrom": [10.5, 10.5, 29.0], "elements": "O O Si O Si O Si O O O O Si O Si O O Si O O O O O O Si O O O O Si O O O Si Si Si O O Si O O Si O Si O O Si Si O O Si O Si Si O Si Si O O O O O O O O O O O Si O O Si Si O O Hf Hf O O O Hf Hf O O O O Hf Hf O Hf O Hf Hf O O O O O O O Hf Hf O O O O O O O O O Hf Hf O O O Hf Hf O O Hf O Hf O O O O Hf O Hf Hf O Hf Hf O O O O O Hf O Hf O O O Ti O O O Dy Ti Dy O O O Dy O O O O Ti O O Dy O O Ti", "tags": "0000110011101101010100000011000010000101101100111010111101000110010010101112212211121221222121112122111121111221121212222122211122211222121212211111111111111111111111", "positions_angstrom": [[2.664, 7.051, 7.424], [5.564, 3.476, 7.896], [6.219, 0.589, 6.926], [2.446, 10.055, 8.836], [5.49, 3.981, 11.621], [5.684, 1.084, 10.635], [6.163, 3.412, 6.395], [1.375, 8.033, 5.392], [8.586, 9.062, 11.809], [6.705, 6.804, 9.901], [0.271, 7.521, 11.952], [8.824, 4.387, 7.213], [4.329, 0.53, 13.161], [5.512, 1.132, 12.28], [7.292, 1.156, 8.038], [1.793, 5.392, 11.152], [5.41, 6.345, 5.902], [4.25, 7.405, 9.563], [6.736, 7.254, 5.593], [9.245, 7.151, 9.913], [0.376, 8.959, 7.643], [8.032, 5.595, 7.893], [9.531, 3.603, 8.454], [0.558, 3.048, 8.476], [3.46, 4.846, 8.474], [6.916, 9.828, 6.191], [7.086, 4.124, 11.387], [5.412, 8.343, 11.578], [0.179, 8.973, 6.045], [4.008, 6.889, 5.208], [3.392, 2.081, 8.496], [5.607, 4.732, 5.578], [0.948, 3.999, 11.345], [7.649, 8.38, 6.383], [3.836, 6.4, 8.352], [9.908, 4.815, 6.073], [5.872, 1.86, 5.929], [9.74, 8.308, 10.973], [5.21, 6.528, 7.5], [1.726, 7.674, 9.815], [8.418, 0.176, 12.055], [7.77, 8.082, 7.994], [5.687, 8.067, 10.024], [9.886, 4.505, 11.356], [9.162, 8.438, 5.746], [3.307, 0.58, 7.874], [7.997, 6.826, 8.942], [8.194, 0.73, 10.522], [9.556, 0.813, 12.94], [0.934, 4.253, 5.967], [1.845, 1.034, 15.5], [4.21, 3.451, 8.76], [6.872, 0.507, 9.613], [9.408, 4.763, 17.777], [1.187, 9.038, 9.06], [5.545, 4.87, 15.669], [0.987, 2.714, 5.346], [4.642, 3.584, 10.314], [1.383, 4.032, 7.497], [1.86, 5.415, 5.334], [4.829, 0.07, 7.622], [1.124, 3.095, 9.981], [0.041, 9.479, 10.138], [2.594, 0.757, 6.419], [7.766, 3.491, 6.414], [4.909, 5.383, 12.213], [0.278, 0.039, 5.538], [2.464, 6.873, 5.804], [6.328, 9.455, 9.466], [0.528, 1.597, 7.727], [1.676, 6.996, 11.318], [1.073, 1.298, 6.197], [2.955, 8.969, 17.404], [8.08, 6.529, 12.775], [8.941, 5.285, 19.622], [2.441, 8.677, 23.372], [0.971, 8.68, 21.978], [0.02, 3.487, 15.997], [8.942, 8.688, 21.771], [2.443, 1.675, 23.371], [9.314, 8.717, 19.655], [1.692, 4.53, 19.004], [7.005, 4.916, 19.406], [1.295, 10.428, 23.792], [9.829, 3.389, 19.987], [2.442, 5.173, 23.369], [10.359, 3.426, 22.256], [7.154, 2.042, 18.712], [7.696, 5.179, 23.356], [3.74, 6.926, 23.741], [5.105, 6.928, 22.266], [3.475, 1.505, 19.649], [3.739, 10.426, 23.746], [4.585, 3.34, 20.018], [10.231, 10.442, 20.176], [10.099, 8.89, 17.767], [8.942, 1.678, 21.774], [7.654, 10.001, 16.962], [0.974, 5.176, 21.973], [5.103, 10.427, 22.268], [3.249, 5.41, 19.721], [8.083, 7.294, 18.66], [4.945, 10.482, 20.07], [2.427, 7.157, 19.636], [3.688, 8.681, 21.785], [6.74, 5.131, 14.546], [10.082, 6.899, 20.184], [4.575, 5.218, 18.212], [4.742, 1.547, 18.005], [6.217, 8.679, 21.972], [5.106, 3.426, 22.265], [0.507, 3.31, 17.972], [2.098, 2.031, 18.278], [6.22, 1.676, 21.979], [8.093, 8.83, 14.755], [10.361, 6.928, 22.254], [3.591, 8.709, 19.434], [8.992, 6.931, 23.724], [6.549, 10.425, 23.79], [7.694, 8.679, 23.357], [8.945, 5.18, 21.77], [6.15, 6.557, 18.442], [1.295, 3.428, 23.792], [8.991, 10.43, 23.734], [3.691, 1.674, 21.785], [2.386, 10.311, 19.606], [8.525, 8.169, 16.668], [8.897, 6.436, 15.536], [7.697, 1.676, 23.361], [10.357, 10.43, 22.258], [3.74, 3.423, 23.741], [6.206, 0.064, 18.325], [8.892, 1.452, 19.625], [6.22, 5.179, 21.971], [6.55, 3.431, 23.786], [1.298, 6.925, 23.787], [6.741, 4.735, 16.922], [8.99, 3.429, 23.727], [8.673, 4.48, 15.817], [3.691, 5.174, 21.785], [5.69, 3.406, 18.231], [0.973, 1.679, 21.976], [6.551, 6.929, 23.785], [7.764, 10.137, 19.58], [7.346, 7.063, 14.293], [2.835, 7.455, 12.37], [5.366, 2.739, 12.687], [4.941, 3.369, 15.972], [1.326, 0.002, 17.545], [7.22, 0.144, 15.161], [4.58, 8.221, 16.06], [6.623, 7.362, 16.494], [6.951, 0.442, 12.883], [7.838, 1.701, 15.403], [0.211, 2.15, 14.179], [1.314, 3.187, 12.671], [5.424, 10.474, 15.765], [5.577, 7.721, 14.037], [5.367, 8.629, 18.228], [8.468, 4.744, 12.389], [10.012, 1.52, 18.015], [9.048, 3.876, 13.885], [3.928, 1.506, 15.079], [4.44, 6.019, 15.676], [5.011, 6.949, 20.122], [4.599, 7.118, 12.593]]}, "structure_after_r2SCAN": {"cell_angstrom": [10.5, 10.5, 29.0], "elements": "O O Si O Si O Si O O O O Si O Si O O Si O O O O O O Si O O O O Si O O O Si Si Si O O Si O O Si O Si O O Si Si O O Si O Si Si O Si Si O O O O O O O O O O O Si O O Si Si O O Hf Hf O O O Hf Hf O O O O Hf Hf O Hf O Hf Hf O O O O O O O Hf Hf O O O O O O O O O Hf Hf O O O Hf Hf O O Hf O Hf O O O O Hf O Hf Hf O Hf Hf O O O O O Hf O Hf O O O Ti O O O Dy Ti Dy O O O Dy O O O O Ti O O Dy O O Ti", "tags": "0000110011101101010100000011000010000101101100111010111101000110010010101112212211121221222121112122111121111221121212222122211122211222121212211111111111111111111111", "positions_angstrom": [[2.664, 7.051, 7.424], [5.564, 3.476, 7.896], [6.219, 0.589, 6.926], [2.446, 10.055, 8.836], [5.536, 3.961, 11.539], [5.672, 1.064, 10.62], [6.163, 3.412, 6.395], [1.375, 8.033, 5.392], [8.538, 8.994, 11.746], [6.707, 6.831, 9.901], [0.254, 7.49, 11.926], [8.824, 4.387, 7.213], [4.329, 0.586, 13.18], [5.514, 1.142, 12.269], [7.292, 1.156, 8.038], [1.828, 5.389, 11.116], [5.41, 6.345, 5.902], [4.256, 7.404, 9.57], [6.736, 7.254, 5.593], [9.267, 7.119, 9.873], [0.376, 8.959, 7.643], [8.032, 5.595, 7.893], [9.531, 3.603, 8.454], [0.558, 3.048, 8.476], [3.46, 4.846, 8.474], [6.916, 9.828, 6.191], [7.106, 4.094, 11.166], [5.413, 8.423, 11.536], [0.179, 8.973, 6.045], [4.008, 6.889, 5.208], [3.392, 2.081, 8.496], [5.607, 4.732, 5.578], [0.994, 3.992, 11.302], [7.649, 8.38, 6.383], [3.836, 6.4, 8.352], [9.908, 4.815, 6.073], [5.872, 1.86, 5.929], [9.73, 8.274, 10.936], [5.21, 6.528, 7.5], [1.719, 7.667, 9.786], [8.375, 0.096, 12.036], [7.77, 8.082, 7.994], [5.699, 8.103, 9.993], [9.938, 4.496, 11.274], [9.162, 8.438, 5.746], [3.307, 0.58, 7.874], [7.992, 6.822, 8.934], [8.186, 0.724, 10.532], [9.508, 0.68, 12.963], [0.934, 4.253, 5.967], [1.715, 0.874, 15.404], [4.21, 3.451, 8.76], [6.874, 0.518, 9.602], [9.199, 4.516, 17.613], [1.184, 9.044, 9.054], [5.399, 4.699, 15.505], [0.987, 2.714, 5.346], [4.597, 3.533, 10.314], [1.383, 4.032, 7.497], [1.86, 5.415, 5.334], [4.829, 0.07, 7.622], [1.165, 3.068, 9.959], [0.038, 9.468, 10.14], [2.594, 0.757, 6.419], [7.766, 3.491, 6.414], [4.962, 5.378, 12.095], [0.278, 0.039, 5.538], [2.464, 6.873, 5.804], [6.347, 9.471, 9.413], [0.528, 1.597, 7.727], [1.66, 6.988, 11.281], [1.073, 1.298, 6.197], [2.806, 8.805, 17.22], [8.038, 6.388, 12.672], [8.756, 5.077, 19.45], [2.229, 8.464, 23.192], [0.759, 8.467, 21.798], [-0.134, 3.288, 15.846], [8.73, 8.475, 21.591], [2.231, 1.462, 23.191], [9.137, 8.512, 19.493], [1.52, 4.319, 18.838], [6.828, 4.714, 19.247], [1.083, 10.215, 23.613], [9.644, 3.174, 19.82], [2.23, 4.96, 23.189], [10.147, 3.213, 22.076], [6.947, 1.821, 18.537], [7.484, 4.965, 23.176], [3.528, 6.712, 23.562], [4.893, 6.714, 22.086], [3.292, 1.297, 19.464], [3.527, 10.213, 23.567], [4.395, 3.13, 19.834], [10.038, 10.242, 20.002], [9.954, 8.674, 17.618], [8.73, 1.464, 21.594], [7.567, 9.828, 16.81], [0.762, 4.962, 21.793], [4.891, 10.214, 22.089], [3.074, 5.205, 19.534], [7.912, 7.091, 18.505], [4.766, 10.296, 19.87], [2.255, 6.952, 19.412], [3.476, 8.468, 21.606], [6.612, 4.944, 14.404], [9.897, 6.685, 20.015], [4.409, 5.035, 18.037], [4.528, 1.354, 17.773], [6.005, 8.465, 21.793], [4.894, 3.213, 22.086], [0.316, 3.099, 17.819], [1.902, 1.818, 18.128], [6.008, 1.462, 21.799], [7.984, 8.636, 14.626], [10.149, 6.714, 22.075], [3.414, 8.5, 19.242], [8.78, 6.717, 23.544], [6.337, 10.212, 23.611], [7.482, 8.465, 23.178], [8.733, 4.966, 21.591], [5.985, 6.365, 18.28], [1.083, 3.214, 23.613], [8.779, 10.217, 23.554], [3.479, 1.461, 21.605], [2.206, 10.099, 19.428], [8.391, 7.951, 16.524], [8.739, 6.211, 15.419], [7.485, 1.463, 23.182], [10.145, 10.217, 22.079], [3.528, 3.21, 23.562], [6.02, -0.141, 18.114], [8.69, 1.235, 19.444], [6.008, 4.965, 21.792], [6.338, 3.218, 23.607], [1.086, 6.711, 23.607], [6.574, 4.559, 16.769], [8.778, 3.216, 23.547], [8.482, 4.23, 15.655], [3.479, 4.96, 21.606], [5.516, 3.214, 18.062], [0.761, 1.465, 21.797], [6.339, 6.716, 23.606], [7.578, 9.919, 19.382], [7.247, 6.89, 14.168], [2.812, 7.474, 12.324], [5.49, 2.75, 12.631], [4.771, 3.218, 15.85], [1.137, -0.207, 17.393], [7.089, 0.009, 15.083], [4.424, 8.013, 15.908], [6.48, 7.174, 16.342], [6.913, 0.359, 12.85], [7.533, 1.63, 15.366], [0.251, 2.047, 14.05], [1.355, 3.173, 12.619], [5.325, 10.234, 15.763], [5.487, 7.603, 13.927], [5.204, 8.413, 18.058], [8.47, 4.634, 12.245], [9.815, 1.314, 17.845], [8.947, 3.693, 13.723], [3.83, 1.308, 15.181], [4.294, 5.843, 15.503], [4.825, 6.751, 19.954], [4.579, 7.107, 12.434]]}, "notes_on_the_results": {"known_limit": "Where our DFT code holds a lanthanide's 4f shell in the core, it uses pslibrary's PAW files with an added f projector. That projector was set by agreement with VASP, so a repeat in VASP isn't wholly independent. "}, "run_times": ["melt and quench of 2 cells with the learned potential PET-MAD, 64 runs (166 atoms): 2,446 to 5,198 s each on 4 vCPUs (AMD EPYC, Intel Xeon).", "r²SCAN relaxation in our DFT code, 127 runs (166 atoms): 114 to 1,018 s each on 16 vCPUs (AMD EPYC, Intel Xeon).", "HSE06 single point in our DFT code, 4 runs (166 atoms): 541 to 1,932 s each on 16 vCPUs (AMD EPYC, Intel Xeon)."]}